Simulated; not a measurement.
{"formula": "Y8C3O", "space_group": "R-3m", "property": "orbital make-up of the electronic states", "method": {"name": "r²SCAN+rVV10, with Löwdin's projections of the states", "program": "our DFT code", "known_error": "In our tests on 61 crystals, our DFT code and VASP agreed within 0.05 eV on a centre and 1 point on a share nine times in ten, but another choice of orbitals often changes a share by 10 to 60% of itself, and typically moves a centre by 0.1 eV, or by 0.3 for an early metal's d and 0.7 for a metal's p."}, "notes": ["Our DFT code projects the states on free atoms' orbitals, made orthogonal by Löwdin's method, and our own script averages over energy, so counts and shares are approximate.", "A shell's centre is the mean energy of the middle 80% of its filled states, over all its element's atoms, and its marks are the means around their 10% and 90% points. Its count includes its share of the bonds, so a formally empty shell has one too.", "What a shell has below the lowest energy that is counted, as in the 2s bands of N, O and F, is left out, so its count can be short.", "Energies are from the Fermi level, and states are counted down to −12 eV. A shell may have gaps between its marks, so its centre is a mean and needn't be a level. Weight in a distant band can pull a mark far out, and the centre too.", "Densities of states are of both spins, and are converged to about 5%, except beside narrow peaks and in dips. Those at the Fermi level are averaged over about 0.1 eV, so beside a steep edge they take in its tail.", "The rest of the states lies in shells that aren't named, such as most elements' outer s, or in no orbital, as between the atoms. Most metals' empty p shells aren't projected on, so their neighbours' counts and shares take in part of that weight.", "The d shell of Y is wide enough to take in part of the neighbours' states, so its weight in the filled states and at the Fermi level can be too high."], "structure": {"cell": {"a": 7.144, "c": 17.939}, "sites": [["Y", "6c", 0, 0, 0.2438], ["Y", "18h", 0.1653, 0.8347, 0.0913], ["C", "9d", 0.5, 0, 0.5], ["O", "3b", 0, 0, 0.5]], "relaxed_in": "r²SCAN+rVV10", "starting_structure": "a calculated one from the Alexandria database"}, "values": {"filled_shells": {"Y 4d": {"electrons_per_atom": 1.8, "centre_eV": -1.84, "lower_mark_eV": -6.7, "upper_mark_eV": -0.2}, "C 2p": {"electrons_per_atom": 3.3, "centre_eV": -2.2, "lower_mark_eV": -3.1, "upper_mark_eV": -1.2}, "O 2p": {"electrons_per_atom": 4.9, "centre_eV": -5.73, "lower_mark_eV": -5.8, "upper_mark_eV": -5.1}}, "states_at_the_fermi_level_per_eV_per_atom": 0.57, "mean_states_per_eV_per_atom_in_ranges_from_the_fermi_level": {"−1.5 to 0 eV": 0.56, "−0.3 to 0 eV": 0.81, "0 to 0.3 eV": 0.66, "0 to 1.5 eV": 0.69}, "shares_at_the_fermi_level_percent": {"Y 4d": 86, "C 2p": 3, "the rest": 10}, "states_at_the_fermi_level_per_eV_per_atom_of_its_element": {"Y 4d": 0.73, "C 2p": 0.077, "O 2p": 0.013}}, "ground_state": {"method": "r²SCAN+rVV10", "program": "our DFT code", "energy_above_hull_meV_per_atom": 29, "magnetic_order": "none"}, "notes_on_the_results": {"notes": ["Within 1.5 eV of the Fermi level the density of states, per eV and atom and averaged over about 0.1 eV, is highest (1.05) at +1.05 eV. It stays above half of that from +0.68 to +1.33 eV. Within 1.5 eV of the Fermi level it is lowest (0.26) at −1.35 eV."]}, "run_times": {"this_property": ["Our DFT code, r²SCAN+rVV10 single point with density of states (12 atoms, 6×6×6 k-mesh, 11×11×11 k-mesh for the density of states): 34 s on 16 vCPUs (AMD EPYC)."]}}